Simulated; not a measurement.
{"formula": "Na2O", "space_group": "Fm-3m", "property": "relaxed structure and ground state", "method": {"name": "PBEsol", "program": "dft", "in_general": "The crystal is relaxed with density functional theory in a plane-wave PAW code, using PBEsol, a GGA functional, with spin. DFT starts from a learned potential's guess (PET-MAD or PET-OMat) where that lies near the starting structure, and from the starting structure too where the guess goes far. A few collinear magnetic orders are tried wherever a moment survives, and the relaxation keeps the starting symmetry unless such an order lowers it. All this is at 0 K, for perfectly ordered crystals, without zero-point energy, spin–orbit coupling, a Hubbard U or long-range dispersion forces."}, "structure": {"cell": {"a": 5.522}, "sites": [["Na", "8c", 0.25, 0.25, 0.25], ["O", "4a", 0, 0, 0]], "relaxed_in": "PBEsol", "starting_structure": "a measured one from the Crystallography Open Database", "before_relaxation": {"space_group": "Fm-3m", "cell": {"a": 5.55}, "sites": [["Na", "8c", 0.25, 0.25, 0.25], ["O", "4a", 0, 0, 0]]}}, "values": {"volume_Å3_per_atom": 14.03, "density_g_per_cm3": 2.44, "formation_energy_eV_per_atom": -1.217, "band_gap_eV": 1.97, "least_direct_gap_eV": 1.97, "magnetic_order": "none"}, "measured": ["Measured at an unlisted temperature: a = 5.550 Å (Zintl et al., Zeitschrift für Elektrochemie und angewandte physikalische Chemie 40, 588, 1934; COD 1010876). Cells that old were often given in kX units, and so may be 0.2% too short. The relaxed volume is 1.5% smaller."], "notes_on_the_results": {"notes": ["Relaxed Na₂O: space group Fm-3m, 3 atoms in the primitive cell, 14.03 Å³ per atom, 2.44 g/cm³", "Neighbours: Na has 4 O at 2.39 Å [NaO₄ tetrahedron]. O has 8 Na at 2.39 Å [ONa₈ cube]. The shortest Na–Na distance is 2.76 Å.", "Formation energy: −1.217 eV per atom, from bcc Na (space group Im-3m) and O₂ molecules.", "Magnetism: no moments survive from a start with parallel spins.", "Band gap (PBEsol): 1.97 eV, direct, at Γ. The valence bands are as high at a point near k = (0.25, 0.25, 0), to within 0.01 eV. Here k is in the reciprocal axes of the conventional cell."]}, "run_times": {"this_calculation": ["PBEsol single point, 2 runs (3 atoms): 4 s (6×6×6 k-mesh, spin-polarised) and 4 s (1,024 k-points) on 4 vCPUs (AMD EPYC).", "PBEsol relaxation (3 atoms, 6×6×6 k-mesh, 6 steps): 5 s on 4 vCPUs (AMD EPYC).", "PBEsol single point with band energies, 2 runs (3 atoms, 6×6×6 k-mesh): 3 s (bands at 9 k-points) and 4 s (bands at 69 k-points) on 4 vCPUs.", "Together these used 80 vCPU-seconds."]}}